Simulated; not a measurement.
{"formula": "C12H15BrN2O2", "space_group": "P2_1/m", "property": "refractive index and optical absorption", "method": {"name": "r²SCAN+rVV10 by independent particles, moved to HSE06's gap, without excitons, local fields, phonons or spin–orbit coupling", "program": "dft", "known_error": "In our tests on three crystals of molecules or rare-gas atoms the refractive index was 6 to 9% too high, partly because their relaxed cells are denser than the measured ones."}, "notes": ["Local fields, which are strong in a molecule or a molecular ion, would lower the index most along its bonds, and can halve the birefringence, though they hardly changed a carbonate's.", "The onsets rest on HSE06's gap, which is too narrow in such crystals, and leave out excitons, which lower a real edge and so take back much of that error, or reverse it. In our two tests, that gap lay 0.3 and 0.4 eV above the measured edge of absorption.", "Coordinates of k are in the reciprocal axes of the conventional cell.", "The remaining notes are on the crystal's structure and ground state.", "In a crystal of molecules, the gap in r²SCAN+rVV10 was typically 35 to 45% narrower than by G₀W₀ in our tests."], "structure": {"cell": {"a": 9.099, "b": 6.612, "c": 9.294, "beta": 98.6}, "sites": [["C", "2e", 0.0125, 0.25, 0.4943], ["C", "2e", 0.0901, 0.25, 0.1769], ["C", "2e", 0.1564, 0.25, 0.0345], ["C", "2e", 0.1556, 0.25, 0.4507], ["C", "2e", 0.2154, 0.25, 0.308], ["C", "2e", 0.4731, 0.25, 0.1522], ["C", "4f", 0.2522, 0.0608, 0.0272], ["C", "4f", 0.3112, 0.0584, 0.299], ["C", "4f", 0.3775, 0.0604, 0.157], ["H", "2e", 0.0648, 0.25, 0.9434], ["H", "2e", 0.5267, 0.25, 0.0544], ["H", "2e", 0.5612, 0.25, 0.2465], ["H", "4f", 0.0199, 0.1162, 0.1808], ["H", "4f", 0.184, 0.5756, 0.0295], ["H", "4f", 0.2411, 0.5752, 0.3033], ["H", "4f", 0.2981, 0.0589, 0.9248], ["H", "4f", 0.4004, 0.0515, 0.3918], ["H", "4f", 0.4467, 0.5746, 0.1546], ["O", "2e", 0.1617, 0.25, 0.6947], ["O", "2e", 0.3841, 0.25, 0.6093], ["N", "2e", 0.0163, 0.25, 0.6354], ["N", "2e", 0.2497, 0.25, 0.5757], ["Br", "2e", 0.825, 0.25, 0.3809]], "relaxed_in": "r²SCAN+rVV10", "starting_structure": "a measured one from the Crystallography Open Database"}, "values": {"refractive_index_at_long_wavelengths": 1.75, "electronic_permittivity": 3.07, "refractive_index_at_589_nm": 1.79, "refractive_index_at_589_nm_by_polarisation": {"along b": 1.63, "at 12° from c": 1.78, "at 21° from a": 1.94}, "birefringence_at_long_wavelengths": 0.271, "birefringence_at_589_nm": 0.309, "abbe_number": 30, "onset_of_direct_absorption_at_1_per_μm_eV": 4.18, "onset_above_band_gap_eV": 0.0, "onset_of_direct_absorption_at_10_per_μm_eV": 4.19, "direct_absorption_at_589_nm_per_μm": 0, "efficiency_of_an_ideal_solar_cell_0.5_μm_thick_by_direct_absorption_percent": 0.0}, "ground_state": {"method": "r²SCAN+rVV10", "program": "dft", "energy_above_hull_meV_per_atom": 329, "magnetic_order": "none"}, "notes_on_the_results": {"notes": ["Every transition is moved up by 0.90 eV, which makes the least direct gap 4.18 eV, as in HSE06. That is also its band gap.", "The transition across r²SCAN+rVV10's least direct gap, at the zone-boundary point k = (0.5, 0, −0.5), is weak: its Kane energy 2|p|²/m is 0.87 eV, as a mean over polarisations. The first transition at that point whose mean Kane energy is 1 eV or more lies 1.61 eV higher. But absorption is strong just above that gap, so the transition across the least direct gap doesn't describe the edge.", "Some polarisation reaches 1 per μm at 4.18 eV, and each has done so by 5.05 eV. But they don't all reach it at once until 6.74 eV.", "Up to 11 eV, the mean ε₂, smoothed by 0.1 eV, has 6 peaks, of which the lowest in energy and the most prominent are 1.6 at 4.3 eV, 2.4 at 6.8 eV, 2.0 at 7.9 eV and 4.1 at 10.6 eV."]}, "run_times": {"this_property": ["HSE06 single point with band energies (64 atoms, 12 k-points, bands at 6 k-points): 23 s on 16 vCPUs (AMD EPYC).", "r²SCAN+rVV10 single point with independent-particle optics (64 atoms, 32 k-points, 16-point k-mesh for the optics, 235 bands, k·p interpolation between the k-points): 42 s on 16 vCPUs (AMD EPYC).", "r²SCAN+rVV10 single point with independent-particle optics (64 atoms, 32 k-points, 1 k-point for the optics, 87 empty bands): 25 s on 16 vCPUs (AMD EPYC).", "Together these used 24 vCPU-minutes."]}}